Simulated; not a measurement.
{"formula": "CsMnUS3", "space_group": "Cmcm", "property": "magnetic ground state among collinear orders", "method": {"name": "r²SCAN+rVV10", "program": "dft", "known_error": "On compounds of Ce, Yb and the actinides in our tests, it told rightly whether a magnet has a net moment or is an antiferromagnet in 29 of 41, and gave moments to 30 of 43 that have no magnetic order. Its competing phases and elements may have used any of our builds. Put on one zero, their energies agreed within 0.13 meV per atom in nine of ten, but about one magnetic run in fifty ended in another state."}, "notes": ["The moments are spins alone, and a site's is that within a sphere whose radius is about 0.4 of its atom's shortest bond.", "A label such as S1 counts that element's sites, in the structure's order.", "The values with spin–orbit coupling rest on a further run, with no atom moved and the spins started along c. All the others leave it out. A small change in an actinide's spin doesn't show that the coupling matters little.", "A partly filled 5f shell has several states in r²SCAN, and a calculation can end in one that is up to 0.1 eV per atom above the lowest, with another gap and another ranking of the magnetic orders.", "The moments on uranium are the spins alone, without the orbital moment, which opposes the spin and is usually as large or larger. The real moments on uranium, and their order, may be quite different, or they may vanish.", "The fillings of the 5f orbitals in these states weren't compared, so some of the difference between them may not be a coupling of the spins.", "Without a U, r²SCAN+rVV10 can turn an insulating sulfide or selenide with moments into a metal, as r²SCAN did GaV₄S₈ in our tests, though most such metals had no gap in HSE06 either.", "r²SCAN+rVV10 can give a metal moments that are too large, or that the real one lacks, and can choose the wrong order."], "caution": "Some of these results are doubtful; see the notes after them.", "structure": {"cell": {"a": 4.028, "b": 15.285, "c": 10.663}, "sites": [["Cs", "4c", 0, 0.2643, 0.25], ["Mn", "4c", 0, 0.5413, 0.25], ["U", "4a", 0, 0, 0], ["S", "4c", 0, 0.9519, 0.25], ["S", "8f", 0, 0.3813, 0.5591]], "relaxed_in": "r²SCAN+rVV10", "starting_structure": "a calculated one from the Open Quantum Materials Database"}, "values": {"magnetic_order": "ferrimagnetic", "kind_of_order_is_decided_in_this_method": false, "net_moment_μB_per_formula_unit": 2.0, "magnetisation_T": 0.14, "site_moments_μB": {"Mn": 3.85, "U": -2.22, "S1": 0.07, "S2": 0.06}, "spin_polarisation_at_fermi_level_percent": -100, "whole_band_gap_of_the_insulating_spin_eV": 2.38, "with_spin_orbit": {"sizes_of_spin_moments_μB": {"Mn": 3.84, "U": 2.08}, "net_spin_moment_μB_per_formula_unit": 2.1}, "without_it_on_the_same_k_points": {"sizes_of_spin_moments_μB": {"Mn": 3.86, "U": 2.23}, "net_spin_moment_μB_per_formula_unit": 2.0}, "list_of_orders": [{"order": "the ground state's order (spins opposed in all of the Mn–U pairs at 3.46 Å, none of the Mn–Mn pairs at 4.09 Å, none of the U–U pairs at 5.44 Å and all of the Mn–U pairs at 7.47 Å)", "energy_meV_per_magnetic_atom": -132}, {"order": "spins opposed in all of the Mn–U pairs at 3.46 Å, none of the Mn–Mn pairs at 4.09 Å, none of the U–U pairs at 5.44 Å and none of the Mn–U pairs at 7.47 Å", "energy_meV_per_magnetic_atom": -132}, {"order": "spins opposed in half of the Mn–U pairs at 3.46 Å, all of the Mn–Mn pairs at 4.09 Å, all of the U–U pairs at 5.44 Å and half of the Mn–U pairs at 7.47 Å", "energy_meV_per_magnetic_atom": -76}, {"order": "parallel spins", "energy_meV_per_magnetic_atom": 0}]}, "ground_state": {"method": "r²SCAN+rVV10", "program": "dft", "energy_above_hull_meV_per_atom": 3}, "notes_on_the_results": {"notes": ["By their coarse meshes of k-points, the list's energies can be several meV off.", "The polarisation is averaged over about 0.1 eV, and is negative since it favours the minority spin.", "The magnetic order is undecided, since the lowest states are too close to rank with confidence. One of them has opposed spins and no net moment, and the values are for another. Spins are opposed in all of the Mn–U pairs at 3.40 Å and in none of the Mn–Mn pairs at 4.03 Å. The pairs that S bridges at over 140° are U–S–U at 5.33 Å (149°), all parallel.", "This is the lowest state found from ten collinear starts. The list's distances and energies, per Mn or U atom, are from rougher runs with fewer k-points, on the structure relaxed from parallel spins. With the two compared states relaxed and with the full k-points, this state lies 148 meV per Mn or U atom below parallel spins. The list leaves out further states, from −74 up.", "It is a half-metal, with its gap in the majority spin. r²SCAN puts the filled 5f levels of uranium too high and the empty ones too low, which can close a gap, and then makes its magnetic order and spin polarisation unreliable."]}}